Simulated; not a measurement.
{"formula": "CrAu14Al", "space_group": "Amm2", "property": "relaxed structure and formation energy", "method": {"name": "r²SCAN", "program": "dft", "known_error": "On magnetic metals in our tests, it missed measured formation enthalpies by 0.08 eV per atom and volumes by 2% on average. Its competing phases and elements may have used any of our builds. Put on one zero, their energies agreed within 0.13 meV per atom in nine of ten, but about one magnetic run in fifty ended in another state."}, "notes": ["DFT took every step of the relaxation. No distortion of lower symmetry was looked for, except any that an order of spins or orbitals brings, so the crystal may be unstable against one.", "The values with spin–orbit coupling rest on a further run, with no atom moved and the spins started along c. All the others leave it out.", "The hull is built from a list of measured and predicted phases of these elements, in the same method. Most of those were relaxed by a learned potential and then loosely by DFT, which in a few left the potential's cell as it was.", "In our tests the cohesive energies of 22 transition metals missed by 0.4 eV per atom on average, and a compound carries its elements' errors in proportion.", "The states at the Fermi level are averaged over about 0.1 eV.", "A label such as Au1 counts that element's sites, in the structure's order.", "The formation energy is relative to antiferromagnetic bcc Cr, fcc Au and fcc Al.", "Our list of phases has no other structure of this formula, so none was compared.", "r²SCAN puts the magnetic metals Cr, Fe and Co too low in energy beside many of their compounds, so one that has been made can seem unstable, most of all where that element is among its competing phases. In our tests, the formation energies of CoSb, Co₂P, Zr₂Co, HfCo₂, FeGe, FeSi and Cr₃Si lay about 0.1 to 0.2 eV per atom above measured ones, but those of Pt's alloys with Cr or Fe (CrPt₃, FePt, FePt₃ and Fe₃Pt) lay about as far below.", "r²SCAN can give a metal moments that are too large, or that the real one lacks, and can choose the wrong order."], "caution": "Some of these results are doubtful; see the notes after them.", "structure": {"cell": {"a": 8.79, "b": 7.163, "c": 8.827}, "sites": [["Cr", "2a", 0, 0, 0], ["Au", "2b", 0.5, 0, 0.0218], ["Au", "2b", 0.5, 0, 0.5508], ["Au", "4c", 0.2376, 0, 0.2304], ["Au", "4c", 0.2645, 0, 0.7809], ["Au", "4d", 0, 0.2801, 0.2346], ["Au", "4e", 0.5, 0.2245, 0.2871], ["Au", "8f", 0.2295, 0.219, 0.5028], ["Al", "2a", 0, 0, 0.4417]], "relaxed_in": "r²SCAN", "before_relaxation": {"source": "a calculated one from the Alexandria database", "space_group": "Amm2", "cell": {"a": 9.495, "b": 6.025, "c": 9.934}, "sites": [["Cr", "2a", 0, 0, 0], ["Au", "2b", 0.5, 0, 0.1461], ["Au", "2b", 0.5, 0, 0.6478], ["Au", "4c", 0.2491, 0, 0.3201], ["Au", "4c", 0.2501, 0, 0.8243], ["Au", "4d", 0, 0.2489, 0.2551], ["Au", "4e", 0.5, 0.2481, 0.4], ["Au", "8f", 0.2357, 0.2457, 0.569], ["Al", "2a", 0, 0, 0.501]]}}, "values": {"formation_energy_eV_per_atom": -0.062, "energy_above_hull_meV_per_atom": 29, "cohesive_energy_eV_per_atom": 3.5, "band_gap_eV": 0.0, "states_at_fermi_level_per_eV_per_atom": 0.3, "unenhanced_sommerfeld_coefficient_mJ_per_K2_per_mol_of_atoms": 0.7, "density_g_per_cm3": 16.95, "volume_Å3_per_atom": 17.37, "magnetic_order": "ferromagnetic", "kind_of_order_is_decided_in_this_method": false, "net_moment_μB_per_formula_unit": 4.45, "formation_energy_with_spin_orbit_eV_per_atom": -0.066, "band_gap_with_spin_orbit_eV": 0.0, "states_at_fermi_level_with_spin_orbit_per_eV_per_atom": 0.32, "dimensions_of_bonding": 3, "is_polar": true, "nearest_neighbours_Å": {"Au–Al": 2.61, "Cr–Au": 2.82, "Au–Au": 2.83}, "neighbours": {"Cr": "12 Au at 2.82 to 3.02 Å [cuboctahedron]", "Au1": "12 Au at 2.84 to 3.12 Å [distorted cuboctahedron]", "Au2": "10 Au at 2.83 to 2.90 Å", "Au3": "1 Al at 2.80 Å, 9 Au at 2.84 to 2.95 Å and 1 Cr at 2.92 Å", "Au4": "10 Au at 2.83 to 2.97 Å and 1 Cr at 3.02 Å", "Au5": "2 Al at 2.71 and 3.03 Å, 2 Cr at 2.82 and 2.88 Å and 9 Au at 2.84 to 3.15 Å", "Au6": "11 Au at 2.83 to 3.22 Å", "Au7": "1 Al at 2.61 Å, 10 Au at 2.83 to 3.14 Å and 1 Cr at 2.85 Å", "Al": "10 Au at 2.61 to 3.03 Å"}, "shortest_distances_of_other_pairs_Å": {"Cr–Al": 3.62}, "lowest_mixture_of_other_formulas": [{"formula": "Au", "share_of_atoms": 0.375}, {"formula": "Au4Al", "space_group": "P2_13", "share_of_atoms": 0.312, "formation_energy_eV_per_atom": -0.212, "structure_is_from": "the Materials Project"}, {"formula": "CrAu4", "space_group": "I4/m", "share_of_atoms": 0.312, "formation_energy_eV_per_atom": -0.08, "structure_is_from": "the Materials Project"}], "energy_above_that_mixture_meV_per_atom": 29, "lower_form_from_a_second_start": {"space_group": "P4/mmm", "cell": {"a": 5.773, "c": 8.269}, "sites": [["Cr", "1a", 0, 0, 0], ["Au", "1b", 0, 0, 0.5], ["Au", "1d", 0.5, 0.5, 0.5], ["Au", "2e", 0, 0.5, 0.5], ["Au", "2f", 0, 0.5, 0], ["Au", "8r", 0.2516, 0.2516, 0.2423], ["Al", "1c", 0.5, 0.5, 0]]}}, "notes_on_the_results": {"notes": ["A second start reached a lower form with another magnetic state, so the kind of order isn't decided.", "The crystal's relaxation moved far from the starting structure.", "Started from a learned potential's guess instead, DFT relaxes the crystal into another form, with space group P4/mmm and 17.22 Å³ per atom, which is 6 meV per atom lower, and which the energy above the hull doesn't count. That form is antiferromagnetic, with moments of up to 3.85 μB within atomic spheres.", "Neighbours in that form: Cr has 12 Au (8 at 2.87 and 4 at 2.89 Å) [cuboctahedron]. Au1, Au2 and Au3 have 12 Au at 2.89 to 2.96 Å [cuboctahedron]. Au4 has 8 Au at 2.86 Å, 2 Cr at 2.89 Å and 2 Al at 2.89 Å [cuboctahedron]. Au5 has 1 Al at 2.85 Å, 10 Au at 2.86 to 2.96 Å and 1 Cr at 2.87 Å [cuboctahedron]. Al has 12 Au (8 at 2.85 and 4 at 2.89 Å) [cuboctahedron].", "The other values and the later notes are of the crystal, and not of that form."]}, "run_times": {"relaxation_and_ground_state": ["The learned potential PET-OMat, first guess at the structure, which DFT may not use (16 atoms): 15 s on 4 vCPUs (AMD EPYC).", "r²SCAN single point, 2 runs (16 atoms, 32 k-points, spin-polarised): 50 to 53 s each on 4 vCPUs (Intel Xeon).", "r²SCAN single point, 28 runs (spin-polarised): from 11 s (16 atoms, 120 k-points, light settings) to 7.2 min (32 atoms, 288 k-points) on 16 vCPUs, summing to 39 min.", "r²SCAN relaxation, 12 runs (spin-polarised): from 15 s (16 atoms, 48 k-points, 4 steps) to 4.8 min (32 atoms, 100 k-points, 5 steps) on 16 vCPUs, summing to 32 min.", "r²SCAN relaxation (32 atoms, 72 k-points, spin-polarised, 11 steps): 1.9 h on 32 vCPUs (Intel Xeon).", "r²SCAN single point, out of memory, 2 runs (32 atoms, 288 k-points, spin-polarised): 4 to 5 s each on 32 vCPUs (Intel Xeon).", "r²SCAN single point with band energies (16 atoms, 864 k-points, bands at 172 k-points, spin-polarised): 85 s on 16 vCPUs (AMD EPYC).", "r²SCAN single point with density of states (16 atoms, 64 k-points, 512-point k-mesh for the density of states, spin-polarised): 25 s on 16 vCPUs (AMD EPYC).", "r²SCAN+SOC single point with density of states (16 atoms, 64 k-points, 512-point k-mesh for the density of states): 3.2 min on 16 vCPUs (Intel Xeon).", "Together these used 81 vCPU-hours."]}}